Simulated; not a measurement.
{"film": "amorphous In–Ga–Zn oxide (In:Ga:Zn = 3:2:1)", "defect": "an oxygen vacancy", "method": "Plane-wave PAW DFT in VASP 6.6.1, with the potentials In_d, Ga_d_GW, Zn, O and H, at 450 eV, in a periodic amorphous cell of about 72 metal atoms, made self-consistent at the one k-point (¼, ¼, ¼). Each run begins with a rough one in PBEsol, which in a charged cell gives a BRMIX warning, as it starts from neutral atoms. Every run is a single point at a structure that r²SCAN relaxed in our DFT code, in a cell that a learned potential had quenched. A defect's structure is a minimum from a search about one site. It needn't be the lowest there, nor its charge the stable one. The cell has one defect for about 100 O, and a uniform background cancels any charge. Its O are matched to the perfect film's by the least movement, which also names any vacant site, and a distance from the defect is from the nearest of that site and its H. r²SCAN and LAK are meta-GGAs, and HSE06 is a screened hybrid. A shift is a core electron's binding energy, as XPS sees it, less its element's mean in the perfect cell. An initial-state shift has no hole, and is that of the depth of r²SCAN's 1s level, for the metals too. A shift with the hole comes from the cost in total energy of taking an electron from one atom's O 1s, In 3d, Ga 2p or Zn 2p shell and out of the cell, while the valence electrons relax, without spin, and the atoms and the other core electrons are held. That cost less the 1s level's depth is set against its mean over eight O, or two atoms of that metal, drawn at random from the perfect cell, and the difference is added to the initial-state shift. A defect's cell is aligned with the perfect one on the levels of the half of the atoms that lie furthest from the defect. The atoms described are any hydroxyl's O, the nearest metal to any H on metal and, where electrons are trapped, the nearby metal or pair of metals whose spheres gain most s electrons in r²SCAN. Beside an H, those must also match the metals that hold the electrons in our DFT code. If that leaves no O or no metal, the most changed one is added, which is that within 4 Å whose 1s level the defect moves most, up or down. In, Ga and Zn count as bonded to O within 2.65, 2.35 and 2.5 Å, and to H within 2.45, 2.2 and 2.25, and H to O within 1.3.", "film's_making": "The film is modelled by 8 cubic, periodic and stoichiometric cells of 174 atoms, with no surface and no hydrogen of their own. A learned potential cooled each from a melt, at 10 K/ps from 1,900 to 700 K, at no pressure. r²SCAN relaxed the cells to zero pressure, though a cube keeps a shear stress of about 1 GPa, and aged them: it put a vacancy (neutral, and +2) or a proton at each O, or a hydride beside each metal atom, relaxed, undid that and relaxed again, and kept any form that was over 0.04 eV lower with no O–O or metal–metal bond. A wider search can still find lower ones. A sputtered or ALD film isn't made so, and its structure may differ.", "known_errors": "An initial-state shift can have the wrong sign beside a defect: in our first 450 or so defects, r²SCAN's hole added 0.4 to 1.0 eV at a hydroxyl, and took 0.3 to 1.0 eV from a metal with trapped electrons, 0.2 ± 0.1 from a hydride's metal and 0.1 ± 0.2 from an O beside a vacancy. Beside a charged defect that was alone, with no free carriers, the shifts would be roughly 0.2 eV higher for each positive charge and lower for each negative one, which can be 100% of them, and that isn't added. The few drawn atoms leave the zero of the shifts with a hole unsure by about 0.04 eV, or 8% of a shift of 0.5 eV. In five defects' cells, a cutoff of 600 eV or four k-points moved r²SCAN's shifts by at most 0.01 eV, or 2% of their mean size. Between gases, such shifts were within about 5% of those of PySCF with all electrons, though each metal had only two or three gases. No larger cell was tried, and no second code has repeated a film.", "lab_check": "Against hydroxyls' measured O 1s shifts in eight crystalline hydroxides and oxyhydroxides, r²SCAN's were 14% (0.16 eV) off on average, mostly too small, which passes our bar of 25%. LAK's and HSE06's were 12% off. In amorphous InGaZnO₄, ZnGa₂O₄ and ZnAl₂O₄, seven separations of O 1s from a metal's line, less the same in that metal's own oxide, were 92% (0.23 eV) off in r²SCAN, which misses that bar, though the sources themselves scatter by 0.1 to 0.3 eV. The shifts of metal–metal bonds in GaSe and InSe had the right sign and were 33% too small, but are too few for a test. No shift at a vacancy or a hydride was checked.", "series": "XPS shifts: oxygen vacancies in amorphous In–Ga–Zn oxide (In:Ga:Zn = 3:2:1)", "cell": {"name": "cell 7, site 80", "atoms_with_no_defect": "In36 Ga24 Zn12 O102", "side_Å": 13.07, "film's_density_g/cm³": 6.15}, "charge": "+2", "metals_about_the_vacant_site_in_the_perfect_film": "InGa2", "atoms_within_4_Å_of_the_defect_or_described_below,_by_their_numbers_in_this_cell,_xyz_in_Å": "the vacant site: 0.00 0.00 0.00; O 120: 0.26 1.32 -0.74; Ga 46: 1.57 0.08 -0.99; Ga 39: -0.43 -1.97 0.48; In 4: -0.04 1.53 1.42; O 161: 0.17 -1.04 1.95; O 150: 1.24 -1.78 -0.46; O 162: -2.02 -1.19 -0.22; O 127: -1.81 0.59 2.34; O 136: -2.38 2.11 -0.25; O 84: 1.55 -0.62 -2.76; In 23: -3.19 0.45 0.68; O 90: -1.26 0.24 -3.21; Ga 54: 0.64 3.25 -1.10; O 85: 3.18 0.91 -1.14; O 153: 3.25 -0.20 1.32; In 15: -1.95 1.92 -2.25; O 98: 1.03 3.38 0.65; Zn 64: -1.43 -1.21 3.17; Ga 50: 1.72 -2.45 -2.24; O 140: -1.03 -3.61 0.90; O 132: 1.03 1.92 3.22", "about_this_form": ["The film doesn't go back once this defect is undone, so its changes include a lasting rearrangement."], "atoms": [{"line": "O 1s of atom 150", "is": "the most changed O within 4 Å", "neighbours_(and_how_many_O_each_metal_has)": "Ga at 1.92 Å (4 O), Ga at 1.96 Å (4 O), Ga at 1.97 Å (4 O), In at 2.45 Å (6 O)", "from_the_defect_Å": 2.22, "in_the_perfect_film": "Ga at 1.85 Å (4 O), Ga at 1.93 Å (5 O), In at 2.17 Å (6 O)", "moved_from_there_Å": 0.66, "initial-state_shift_in_r²SCAN_eV": 1.42, "of_which_the_change_from_the_perfect_film_eV": 1.34, "shift_with_the_hole_eV": {"r²SCAN": 1.46, "LAK": 1.48, "HSE06": 1.52}}, {"line": "Ga 2p of atom 46", "is": "the most changed metal within 4 Å", "neighbours": "O at 1.82, 1.83, 1.90 and 1.97 Å; nearest metal Ga at 2.82 Å", "from_the_defect_Å": 1.86, "in_the_perfect_film": "O at 1.79, 1.83, 1.89 and 1.90 Å; nearest metal Ga at 2.93 Å", "moved_from_there_Å": 0.65, "initial-state_shift_in_r²SCAN_eV": 0.81, "of_which_the_change_from_the_perfect_film_eV": 0.69, "shift_with_the_hole_eV": {"r²SCAN": 0.74, "LAK": 0.77, "HSE06": 0.78}}], "other_atoms_within_4_Å": {"columns": "the atom (and its neighbours), its distance from the defect in Å, its initial-state shift in r²SCAN, and the change in that from the perfect film, in eV", "rows": ["O 120 (InGa2, was In2Ga2) 1.54 1.08 0.74", "Ga 39 (4 O, was 5 O) 2.07 0.38 0.61", "In 4 (6 O) 2.09 0.85 0.45", "O 161 (InGaZn2) 2.22 0.04 0.72", "O 162 (InGa2, was In2Ga2) 2.35 0.61 0.80", "O 127 (In3Zn) 3.02 0.12 0.33", "O 136 (In3) 3.19 -0.01 0.20", "O 84 (In2Ga2) 3.22 0.45 0.09", "In 23 (6 O) 3.29 0.18 0.21", "O 90 (In3, was In2Ga) 3.46 -0.16 0.76", "Ga 54 (4 O) 3.49 0.89 0.63", "O 85 (InGaZn) 3.50 -0.12 0.08", "O 153 (InGaZn) 3.51 -0.38 0.12", "In 15 (4 O, was 6 O) 3.55 0.68 0.56", "O 98 (In2Ga) 3.59 0.13 0.09", "Zn 64 (4 O) 3.69 0.05 0.03", "Ga 50 (4 O) 3.73 0.89 0.63", "O 140 (In2Ga) 3.86 -0.18 0.62", "O 132 (In3Ga, was In2Ga) 3.89 -0.02 -0.10"]}, "initial-state_shifts_in_r²SCAN_of_the_cell's_101_O": {"mean_change_from_the_perfect_film_of_the_13_within_4_Å_eV": 0.45, "greatest_eV": {"here": 1.42, "at_the_same_sites_in_the_perfect_film": 0.69}, "number_over_+0.8_eV": {"here": 4, "at_the_same_sites_in_the_perfect_film": 0}}, "rough_addition_to_the_shifts_beside_the_defect_if_it_were_alone,_with_no_background_or_free_carriers,_as_a_point_charge_in_the_film's_calculated_static_permittivity_eV": 0.36, "mean_seconds_for_one_hole_on_16_vCPUs,_with_the_last_two_starting_from_r²SCAN's_orbitals": {"the start in PBEsol": 289, "r²SCAN": 520, "LAK": 714, "HSE06": 3108}, "run_times": ["r²SCAN ground state, with core levels and field gradients, in VASP, 2 runs (173 to 174 atoms): 653 to 1,096 s each on 16 vCPUs (AMD EPYC, Intel Xeon).", "single points with a core hole in r²SCAN, then LAK, then HSE06, in VASP, 2 runs (173 atoms): 3,156 to 6,108 s each on 16 vCPUs (AMD EPYC).", "LAK ground state, with core levels and field gradients, in VASP (173 atoms): 958 s on 16 vCPUs (AMD EPYC).", "HSE06 ground state, with core levels and field gradients, in VASP (173 atoms): 2,868 s on 16 vCPUs (Intel Xeon)."]}